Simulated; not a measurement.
{"material": "amorphous SiO₂/largely crystalline HfO₂ with an oxide layer of 50% Lu and 50% Mg", "family": "dipole layers between amorphous silica and largely crystalline hafnia", "design": {"dopant": "Mg", "codopant": "Lu", "share": 50}, "added_cations_1e14_per_cm2": {"Lu": 3.63, "Mg": 3.63}, "method": "Learned potentials made this structure. NEP89 quenched the two films, and PET-MAD relaxed them, and then, with every mass set to 25 u, melted the middle of the stack at 5000 K, held it at 3200 K for 4.5 ps, cooled it to 1400 K in 9 ps and then to 100 K, and relaxed it. r²SCAN at 500 eV (PAW, Γ point, dipole correction) then relaxed it for up to 12 steps, towards 0.12 eV/Å. Atoms tagged 0 stayed where the potentials put them, and those tagged 2 moved as one body. The undoped stacks' and crystalline oxides' values were calculated beforehand in the DFT code, with the same PAW files. A threshold shift is the vacuum step of a blank, which is the same stack with a layer of HfO₂, less this stack's.", "check_against_measurements": "This method missed its check: for six elements, differences between mean shifts were 0.32 V off, where 0.25 was allowed and predicting no change gives 0.44. That supports a large change's direction, and not its size. The other quantities are unchecked. No measured shift was compared for Lu.", "limits": "There is no silicon channel, gate metal or fixed charge, and the layer was put at the interface by hand. The potentials have no explicit long-range electrostatics. PET-MAD's energies favour large dipoles more than r²SCAN's do, so it probably exaggerates differences between layers. The slab's free faces can set its gap. The melt's height is fixed by an assumed volume for each oxide, which the added thickness mostly repeats.", "note": "This is one small glass. Its step scatters from glass to glass by 0.6 to 1.2 V, depending on the layer, so only the mean of many is a prediction. A state's shares are as the DFT code divides it among the atoms, and another division would give other shares.", "zero_of_the_shifts": "The blank only adds HfO₂ to HfO₂, which should shift nothing, yet its vacuum step lies 0.26 ± 0.05 V from that of the stack with no layer, for an unknown cause. So the zero of these shifts is unsure by about that much, and those from the blank were mostly more negative than the measured ones.", "threshold_shift_of_all_cells_V": {"mean": -0.289, "standard_error": 0.077, "cells": 128, "mean_from_the_stack_with_no_layer": -0.025}, "r2SCAN": {"vacuum_step_hafnia_less_silica_eV": -0.474, "slab_gap_eV": 3.739, "highest_filled_state_shares": {"O": 0.94, "Si": 0.0, "Hf": 0.06, "Mg": 0.0, "Lu": 0.0}, "lowest_empty_state_shares": {"O": 0.59, "Si": 0.03, "Hf": 0.26, "Mg": 0.05, "Lu": 0.07}, "threshold_shift_V": -0.553, "largest_force_left_eV_per_angstrom": 0.052, "dopants": {"Lu": {"effective_coordination_number": 4.94, "oxygen_bond_angstrom": 2.192, "share_of_its_oxygens_on_Si": 0.65, "share_of_its_oxygens_on_Hf": 0.5}, "Mg": {"effective_coordination_number": 3.93, "oxygen_bond_angstrom": 2.013, "share_of_its_oxygens_on_Si": 0.38, "share_of_its_oxygens_on_Hf": 0.88}}, "Si_O_Si_bridges": 40, "oxygens_on_one_Si": 16, "O_O_bonds": 0}, "structure_from_the_learned_potentials": {"cell_angstrom": [10.5, 10.5, 29.0], "elements": "O Si O Si O O O O O O Si O Si O O O O Si O Si O O O Si O O Si O O O O Si Si Si O O Si O Si O O O O O O O Si Si Si O Si O Si Si O Si O O O O Si O Si Si O O O O O O Si O O Hf O O O O O O O Hf O O Hf O O Hf Hf Hf Hf O O O O O Hf O O O O O Hf O Hf Hf Hf O Hf O Hf Hf O O O Hf O Hf Hf O O O O Hf O O O O O O Hf O O Hf O O Hf O O Hf Hf O O O Mg Lu O Mg Lu O O O O Lu Lu O O O O Mg Mg O", "tags": "100011000101101101011011100110011111000111001110001001111000010000000100112112122211122211122211212112212121122112112112212212222112221121122211111111111111111111", "positions_angstrom": [[8.168, 9.202, 14.953], [8.499, 0.38, 6.639], [6.005, 5.307, 8.232], [9.253, 5.872, 7.174], [10.084, 4.528, 14.921], [7.107, 3.592, 9.936], [2.183, 1.842, 8.42], [8.112, 10.235, 8.082], [0.698, 2.908, 6.5], [6.296, 9.068, 9.759], [9.8, 2.844, 7.347], [0.999, 4.007, 12.112], [1.007, 2.376, 9.39], [5.594, 0.103, 7.613], [4.6, 4.093, 13.154], [8.671, 1.936, 11.513], [1.512, 9.627, 8.089], [6.287, 7.925, 10.943], [10.091, 1.973, 8.683], [9.174, 7.178, 10.049], [4.594, 4.068, 10.247], [7.318, 10.379, 5.627], [6.72, 1.062, 9.858], [4.591, 3.385, 11.732], [3.832, 1.062, 14.359], [7.854, 5.862, 6.342], [1.434, 7.113, 6.325], [8.382, 9.91, 12.502], [2.751, 8.375, 10.061], [1.994, 0.681, 6.06], [9.397, 4.352, 7.713], [1.756, 8.418, 13.554], [7.926, 10.476, 13.897], [1.688, 2.506, 12.09], [10.167, 5.977, 10.692], [0.883, 9.384, 12.654], [5.011, 2.874, 6.424], [5.503, 6.865, 6.124], [4.252, 7.87, 6.132], [7.658, 7.043, 10.735], [1.143, 3.984, 9.591], [8.782, 1.232, 14.524], [9.069, 6.907, 8.438], [4.816, 9.271, 5.416], [6.133, 8.346, 12.535], [2.349, 5.943, 10.96], [8.651, 4.97, 15.561], [2.5, 8.381, 8.48], [2.096, 2.129, 6.816], [8.59, 2.023, 6.617], [3.293, 7.254, 11.111], [5.71, 4.23, 5.843], [5.738, 3.947, 9.108], [0.988, 5.062, 10.818], [7.499, 3.834, 15.172], [7.268, 2.226, 10.844], [3.235, 2.456, 11.691], [1.685, 7.072, 7.944], [0.053, 6.23, 6.206], [9.991, 10.393, 6.333], [1.025, 9.971, 6.558], [4.869, 7.048, 10.782], [6.66, 10.376, 8.795], [6.28, 5.552, 6.63], [3.852, 8.416, 7.599], [5.303, 1.534, 5.542], [3.381, 3.003, 6.39], [5.571, 2.79, 7.969], [1.128, 8.597, 5.73], [7.562, 1.311, 17.209], [5.718, 0.02, 5.99], [2.946, 6.941, 5.639], [4.985, 9.898, 17.592], [4.726, 7.887, 17.165], [6.41, 9.295, 21.764], [2.684, 9.268, 14.634], [0.043, 6.76, 16.991], [6.407, 4.049, 21.765], [10.239, 1.183, 18.225], [8.16, 3.722, 23.576], [8.159, 8.974, 23.577], [4.657, 5.163, 22.059], [3.426, 6.028, 17.098], [1.305, 10.171, 19.815], [9.861, 9.704, 19.292], [9.908, 9.297, 21.761], [1.166, 1.28, 23.524], [8.158, 10.412, 22.051], [9.421, 0.624, 16.447], [3.035, 10.132, 18.759], [10.028, 5.866, 18.901], [9.911, 1.322, 21.57], [4.66, 1.28, 23.523], [2.906, 4.05, 21.766], [2.983, 2.877, 18.783], [9.295, 9.312, 17.355], [4.66, 10.41, 22.052], [4.522, 5.27, 19.875], [1.157, 3.72, 23.584], [8.368, 6.537, 15.117], [6.365, 0.41, 14.022], [6.409, 6.573, 21.574], [2.908, 7.826, 23.156], [8.209, 5.301, 19.829], [2.908, 2.574, 23.151], [7.008, 3.334, 17.205], [9.909, 2.576, 23.152], [5.883, 2.449, 18.865], [9.859, 8.114, 15.704], [1.154, 8.974, 23.578], [1.158, 5.161, 22.058], [4.026, 4.11, 17.52], [0.419, 1.962, 15.877], [2.911, 1.327, 21.564], [3.156, 8.194, 18.554], [1.255, 2.532, 17.7], [4.654, 3.72, 23.58], [6.376, 5.993, 19.457], [2.009, 0.68, 15.109], [9.912, 4.045, 21.765], [8.152, 1.284, 23.521], [1.178, 5.512, 19.92], [1.165, 6.533, 23.528], [1.157, 10.413, 22.05], [9.919, 7.793, 19.302], [2.913, 6.576, 21.571], [2.907, 9.301, 21.769], [9.908, 6.572, 21.574], [8.16, 6.532, 23.529], [6.189, 7.605, 18.409], [6.357, 0.502, 18.754], [6.407, 1.323, 21.565], [4.66, 8.97, 23.577], [6.41, 7.824, 23.156], [0.532, 4.333, 17.747], [7.983, 10.334, 19.795], [9.909, 7.829, 23.153], [2.528, 3.557, 16.267], [5.959, 4.967, 17.764], [6.407, 2.575, 23.149], [8.161, 5.162, 22.056], [4.659, 6.53, 23.533], [0.321, 9.899, 15.43], [4.567, 0.335, 19.904], [10.045, 2.708, 14.156], [4.703, 9.53, 13.823], [1.196, 1.802, 13.441], [2.829, 6.486, 19.606], [9.991, 10.34, 11.365], [2.398, 0.641, 17.137], [0.997, 1.627, 10.845], [5.949, 2.407, 11.91], [5.345, 8.089, 15.28], [1.367, 5.391, 15.984], [5.494, 2.46, 14.269], [5.222, 3.011, 16.296], [3.07, 7.846, 12.642], [9.771, 8.628, 10.267], [0.946, 7.311, 14.473], [4.213, 2.364, 20.183], [7.005, 7.677, 14.254], [8.563, 4.748, 17.195]]}, "structure_after_r2SCAN": {"cell_angstrom": [10.5, 10.5, 29.0], "elements": "O Si O Si O O O O O O Si O Si O O O O Si O Si O O O Si O O Si O O O O Si Si Si O O Si O Si O O O O O O O Si Si Si O Si O Si Si O Si O O O O Si O Si Si O O O O O O Si O O Hf O O O O O O O Hf O O Hf O O Hf Hf Hf Hf O O O O O Hf O O O O O Hf O Hf Hf Hf O Hf O Hf Hf O O O Hf O Hf Hf O O O O Hf O O O O O O Hf O O Hf O O Hf O O Hf Hf O O O Mg Lu O Mg Lu O O O O Lu Lu O O O O Mg Mg O", "tags": "100011000101101101011011100110011111000111001110001001111000010000000100112112122211122211122211212112212121122112112112212212222112221121122211111111111111111111", "positions_angstrom": [[8.166, 9.397, 14.951], [8.499, 0.38, 6.639], [6.005, 5.307, 8.232], [9.253, 5.872, 7.174], [10.11, 4.714, 14.835], [7.121, 3.596, 9.898], [2.183, 1.842, 8.42], [8.112, 10.235, 8.082], [0.698, 2.908, 6.5], [6.291, 9.054, 9.71], [9.8, 2.844, 7.347], [1.025, 4.051, 12.077], [1.01, 2.407, 9.374], [5.594, 0.103, 7.613], [4.634, 4.179, 13.099], [8.691, 1.959, 11.45], [1.512, 9.627, 8.089], [6.295, 7.942, 10.917], [10.091, 1.973, 8.683], [9.172, 7.182, 10.045], [4.592, 4.108, 10.226], [7.318, 10.379, 5.627], [6.711, 1.053, 9.864], [4.609, 3.427, 11.707], [3.879, 1.205, 14.328], [7.854, 5.862, 6.342], [1.434, 7.113, 6.325], [8.445, 9.952, 12.504], [2.778, 8.397, 10.051], [1.994, 0.681, 6.06], [9.397, 4.352, 7.713], [1.793, 8.539, 13.504], [7.971, 10.629, 13.849], [1.718, 2.554, 12.057], [10.172, 5.994, 10.684], [0.957, 9.492, 12.557], [5.011, 2.874, 6.424], [5.503, 6.865, 6.124], [4.252, 7.87, 6.132], [7.662, 7.049, 10.728], [1.152, 4.015, 9.557], [8.813, 1.409, 14.43], [9.069, 6.907, 8.438], [4.816, 9.271, 5.416], [6.146, 8.46, 12.465], [2.368, 5.97, 10.923], [8.672, 5.156, 15.458], [2.5, 8.381, 8.48], [2.096, 2.129, 6.816], [8.59, 2.023, 6.617], [3.315, 7.276, 11.104], [5.71, 4.23, 5.843], [5.738, 3.947, 9.108], [1.005, 5.098, 10.786], [7.524, 4.02, 15.073], [7.276, 2.241, 10.814], [3.264, 2.492, 11.668], [1.685, 7.072, 7.944], [0.053, 6.23, 6.206], [9.991, 10.393, 6.333], [1.025, 9.971, 6.558], [4.886, 7.052, 10.779], [6.66, 10.376, 8.795], [6.28, 5.552, 6.63], [3.852, 8.416, 7.599], [5.303, 1.534, 5.542], [3.381, 3.003, 6.39], [5.571, 2.79, 7.969], [1.128, 8.597, 5.73], [7.563, 1.517, 17.09], [5.718, 0.02, 5.99], [2.946, 6.941, 5.639], [4.992, 10.137, 17.494], [4.72, 8.132, 17.064], [6.409, 9.639, 21.668], [2.72, 9.414, 14.557], [0.056, 6.989, 16.939], [6.407, 4.392, 21.669], [10.232, 1.45, 18.145], [8.159, 4.066, 23.48], [8.159, 9.318, 23.481], [4.657, 5.507, 21.963], [3.453, 6.28, 16.981], [1.313, 10.461, 19.73], [9.872, 9.958, 19.234], [9.908, 9.641, 21.665], [1.166, 1.624, 23.428], [8.158, 10.755, 21.955], [9.444, 0.847, 16.383], [3.052, 10.372, 18.704], [10.035, 6.123, 18.82], [9.911, 1.666, 21.474], [4.66, 1.624, 23.427], [2.905, 4.394, 21.67], [3.022, 3.143, 18.683], [9.352, 9.55, 17.29], [4.659, 10.754, 21.956], [4.521, 5.598, 19.788], [1.156, 4.064, 23.488], [8.405, 6.726, 15.028], [6.406, 0.552, 13.921], [6.408, 6.917, 21.478], [2.908, 8.17, 23.06], [8.212, 5.598, 19.74], [2.907, 2.917, 23.055], [7.034, 3.56, 17.145], [9.908, 2.92, 23.056], [5.931, 2.672, 18.774], [9.865, 8.327, 15.66], [1.154, 9.317, 23.482], [1.158, 5.505, 21.962], [4.044, 4.356, 17.407], [0.461, 2.162, 15.8], [2.91, 1.67, 21.468], [3.16, 8.447, 18.454], [1.274, 2.769, 17.617], [4.654, 4.064, 23.484], [6.38, 6.275, 19.363], [2.043, 0.83, 15.071], [9.911, 4.389, 21.669], [8.151, 1.627, 23.425], [1.186, 5.811, 19.827], [1.164, 6.877, 23.432], [1.157, 10.757, 21.954], [9.935, 8.054, 19.226], [2.913, 6.92, 21.475], [2.906, 9.645, 21.673], [9.908, 6.916, 21.478], [8.16, 6.876, 23.433], [6.206, 7.852, 18.272], [6.374, 0.725, 18.628], [6.406, 1.667, 21.469], [4.659, 9.314, 23.481], [6.409, 8.168, 23.06], [0.544, 4.559, 17.686], [7.982, 10.6, 19.703], [9.908, 8.172, 23.057], [2.539, 3.795, 16.174], [5.983, 5.178, 17.712], [6.406, 2.919, 23.053], [8.16, 5.506, 21.96], [4.658, 6.874, 23.437], [0.345, 10.087, 15.342], [4.587, 0.599, 19.808], [10.096, 2.883, 14.094], [4.729, 9.692, 13.721], [1.218, 1.88, 13.405], [2.84, 6.762, 19.51], [10.003, 10.384, 11.299], [2.416, 0.86, 17.083], [1.026, 1.674, 10.825], [5.963, 2.456, 11.867], [5.367, 8.29, 15.189], [1.377, 5.62, 15.92], [5.561, 2.585, 14.249], [5.253, 3.251, 16.219], [3.083, 7.89, 12.615], [9.773, 8.629, 10.253], [0.955, 7.472, 14.424], [4.267, 2.623, 20.067], [7.036, 7.856, 14.201], [8.58, 4.962, 17.094]]}, "run_times": ["melt and quench of 2 cells with the learned potential PET-MAD, 64 runs (162 atoms): 2,270 to 4,951 s each on 4 vCPUs (AMD EPYC, Intel Xeon).", "r²SCAN relaxation, 128 runs (162 atoms): 87 to 965 s each on 16 vCPUs (AMD EPYC, Intel Xeon).", "HSE06 single point, 4 runs (162 atoms): 624 to 1,263 s each on 16 vCPUs (AMD EPYC, Intel Xeon)."]}